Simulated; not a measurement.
{"material": "amorphous In₁₁Te₈₉", "family": "selector and phase-change alloys", "design": {"base": "Te", "second": "In", "second_percent": 11, "third": null, "third_percent": 0, "fourth": null, "fourth_percent": 0}, "nominal_atomic_percent": {"In": 11.0, "Te": 89.0}, "method": "One cell of this glass. A learned potential (a NEP) made a melt of about 100 atoms at 1400 K. The DFT code then cooled it on r²SCAN+rVV10's own forces, from 1200 to 300 K at 14 K/ps under 0.3 GPa, at Γ, with large-core PAW datasets, a cutoff of 300 eV, a smearing of 0.15 eV, steps of 12 fs and a loose convergence of the electrons. It then relaxed the atoms and the volume at 0 K, with its usual datasets. One cell's values scatter about the glass's. The load was chosen to bring six trial glasses near their measured densities when a learned potential cooled them. So fast a quench leaves more disorder than a real glass has, and the composition may really crystallise or unmix. The DFT code calculated the cells in r²SCAN+rVV10 at Γ, without spin. A cell counts as relaxed if no force is over 0.15 eV/Å. A learned potential proposes how the ions follow a strain or a field, and directions in which it slides are pinned. That can leave one cell's modulus a fifth too high. The moduli are Voigt's averages, an upper bound. Neighbours are counted within 0.4 Å of the sum of their covalent radii but not across four-membered rings, and their means are over the atoms. The mean bond length averages each kind of bond's median. The formation energy is from the elements' crystals, in the same build and at the same cutoff but on their own k-meshes, with no correction. The electrons' responses are plain r²SCAN's. ε∞ and the Born charges are by perturbation theory, on a shifted 2×2×2 mesh. The spectrum is the DFT code's, of independent electrons on a 2×2×2 mesh, with the empty bands raised by HSE06's shift. Tauc's line is fitted where α is 100,000 to 400,000 per cm. The index is at 1550 nm, from that spectrum alone. The index leaves out the defects' absorption, below the Tauc gap or under 0.25 eV in r²SCAN. From that cut up to the foot of the range of Tauc's fit, or to 0.2 eV above the cut if that is higher, ε₂ is capped by a curve of Tauc's form, (1 − cut/E)², which is scaled to meet the spectrum there, so that ε₂ falls to zero with no step. That shape is a choice. The cut, and the share of ε₂ that the cap keeps, are the whole glass's. A nearly gapless cell's index can be a fifth from the others'. In plain r²SCAN this cell's gap is 0.74 eV at Γ, but 0.39 eV on the spectrum's mesh, so a gap at Γ overstates its band gap.", "check_against_measurements": "None of these values has been checked against measurements.", "atoms_in_the_cell": {"In": 12, "Te": 91}, "density_g_per_cm3": 5.665, "youngs_modulus_gpa": null, "mean_coordination": 2.66, "mean_bond_length_angstrom": 2.857, "formation_energy_ev_per_atom": -0.011, "static_dielectric_constant": 28.373, "refractive_index": 4.523, "tauc_gap_ev": 0.69, "bulk_modulus_gpa": null, "shear_modulus_gpa": null, "electronic_dielectric_constant": 16.962, "hse06_gap_between_levels_at_gamma_ev": 1.044, "failures": [], "structure_relaxed_by_dft": {"cubic_cell_side_angstrom": 15.615, "positions_angstrom": {"In": [[13.145, 1.724, 5.821], [5.046, 5.449, 3.636], [9.501, 11.5, 14.077], [11.464, 8.443, 0.227], [7.244, 1.715, 2.423], [1.454, 4.739, 1.675], [5.756, 5.63, 15.216], [13.963, 2.435, 15.005], [13.938, 8.574, 4.502], [2.112, 10.531, 11.445], [8.269, 8.637, 10.922], [15.037, 7.618, 12.879]], "Te": [[10.181, 10.774, 1.058], [8.94, 13.974, 6.257], [10.756, 0.975, 12.492], [15.604, 1.151, 7.42], [9.329, 2.213, 4.276], [11.33, 5.355, 5.528], [2.096, 7.098, 13.361], [7.593, 10.804, 9.161], [14.093, 15.163, 2.834], [6.161, 14.565, 4.126], [11.673, 7.612, 2.968], [6.964, 10.963, 5.209], [0.929, 5.352, 4.359], [7.73, 13.292, 2.2], [8.081, 1.123, 6.437], [7.192, 8.234, 15.317], [0.673, 11.984, 1.406], [5.324, 0.731, 10.327], [4.066, 3.177, 6.903], [0.059, 3.803, 8.251], [3.42, 13.397, 13.674], [14.579, 5.077, 0.315], [9.794, 6.837, 14.23], [0.157, 12.917, 14.461], [10.873, 10.479, 6.053], [11.785, 3.432, 7.484], [15.46, 7.646, 9.279], [13.666, 6.101, 11.03], [1.085, 3.8, 12.396], [7.722, 15.434, 0.331], [3.802, 6.349, 6.023], [10.782, 3.601, 11.313], [14.409, 2.198, 12.176], [6.773, 11.469, 13.566], [4.949, 10.193, 8.128], [14.313, 11.339, 4.798], [12.606, 15.179, 8.817], [0.659, 7.831, 3.137], [11.966, 5.018, 13.402], [4.191, 12.387, 0.801], [7.908, 4.077, 0.693], [7.994, 4.561, 11.785], [2.306, 13.395, 5.106], [12.054, 14.677, 0.411], [12.72, 14.611, 5.334], [0.243, 0.519, 0.217], [10.671, 9.63, 12.13], [1.702, 1.366, 5.213], [6.024, 8.612, 12.63], [6.053, 6.738, 7.688], [1.41, 13.079, 7.784], [14.224, 8.898, 15.278], [2.264, 9.361, 6.582], [11.351, 1.727, 0.144], [0.477, 15.238, 11.599], [8.131, 8.218, 2.598], [2.579, 13.267, 10.821], [7.878, 5.606, 3.603], [11.168, 13.659, 13.413], [7.381, 2.448, 13.993], [13.91, 13.715, 10.76], [12.808, 4.934, 2.797], [11.991, 9.619, 8.381], [6.858, 12.82, 11.063], [4.562, 2.476, 15.186], [3.803, 14.427, 2.49], [8.933, 6.316, 9.602], [15.538, 10.752, 7.536], [13.552, 12.042, 2.082], [14.416, 2.389, 3.435], [4.793, 2.636, 3.52], [2.607, 10.684, 4.199], [3.71, 6.534, 1.339], [14.94, 9.818, 11.03], [5.618, 15.132, 12.815], [10.127, 0.069, 9.955], [6.29, 14.541, 8.479], [2.241, 2.026, 1.476], [13.505, 11.314, 13.983], [5.308, 5.742, 12.4], [2.538, 9.746, 14.1], [10.207, 14.041, 3.814], [5.666, 9.349, 3.343], [11.056, 11.651, 10.177], [13.373, 6.998, 6.803], [3.156, 1.926, 12.837], [2.566, 3.641, 9.349], [3.83, 0.083, 6.645], [6.481, 3.98, 8.057], [3.523, 8.629, 9.912], [8.531, 8.931, 6.302]]}}, "notes_on_the_results": {"why_null": "Values of youngs_modulus_gpa, bulk_modulus_gpa and shear_modulus_gpa that aren't known to be sound are left out."}, "run_times": ["melt and quench on a learned NEP in LAMMPS, and an anneal on PET-MAD-S 1.6, of which only 4 hot melts are used here, 6 runs (97 to 104 atoms): 991 to 1,541 s each on 4 vCPUs (AMD EPYC, Intel Xeon).", "r²SCAN+rVV10 dynamics in the DFT code, for one of a quench's four stages, 16 runs (97 to 104 atoms): 153 to 266 s each on one H100.", "r²SCAN+rVV10 relaxation, 4 runs (97 to 104 atoms): 111 to 441 s each on 8 vCPUs (AMD EPYC, Intel Xeon).", "r²SCAN optical spectrum and HSE06 levels in the DFT code, 4 runs (97 to 104 atoms): 138 to 301 s each on 16 vCPUs (AMD EPYC, Intel Xeon).", "r²SCAN+rVV10 elastic constants in the DFT code, with the ions' moves proposed by the learned potential PET-MAD-S 1.6, 4 runs (97 to 104 atoms): 293 to 545 s each on 16 vCPUs (AMD EPYC, Intel Xeon).", "r²SCAN response to a field in the DFT code, 3 runs (97 to 104 atoms): 25 to 47 s each on one H100.", "r²SCAN+rVV10 force constants in the DFT code, along moves proposed by the learned potential PET-MAD-S 1.6, 3 runs (97 to 104 atoms): 128 to 196 s each on 16 vCPUs (AMD EPYC)."]}